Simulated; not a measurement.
{"formula": "NiCu14Si", "space_group": "Amm2", "property": "orbital make-up of the electronic states", "method": {"name": "r²SCAN, with Löwdin's projections of the states", "program": "our DFT code", "known_error": "In our tests on 61 crystals, our DFT code and VASP agreed within 0.05 eV on a centre and 1 point on a share nine times in ten, but another choice of orbitals often changes a share by 10 to 60% of itself, and typically moves a centre by 0.1 eV, or by 0.3 for an early metal's d and 0.7 for a metal's p."}, "notes": ["Our DFT code projects the states on free atoms' orbitals, made orthogonal by Löwdin's method, and our own script averages over energy, so counts and shares are approximate.", "A shell's centre is the mean energy of the middle 80% of its filled states, over all its element's atoms, and its marks are the means around their 10% and 90% points. Its count includes its share of the bonds, so a formally empty shell has one too.", "Energies are from the Fermi level, and states are counted down to −12 eV, or −17 for Si 3p. A shell may have gaps between its marks, so its centre is a mean and needn't be a level. Weight in a distant band can pull a mark far out, and the centre too.", "Densities of states are of both spins, and are converged to about 5%, except beside narrow peaks and in dips. Those at the Fermi level are averaged over about 0.1 eV, so beside a steep edge they take in its tail."], "caution": "Some of these results are doubtful; see the notes after them.", "values": {"filled_shells": {"Ni 3d": {"electrons_per_atom": 9.0, "centre_eV": -1.78, "lower_mark_eV": -4.0, "upper_mark_eV": -0.8}, "Cu 3d": {"electrons_per_atom": 9.8, "centre_eV": -3.16, "lower_mark_eV": -4.8, "upper_mark_eV": -1.8}, "Si 3p": {"electrons_per_atom": 3.4, "centre_eV": -4.77, "lower_mark_eV": -7.5, "upper_mark_eV": -0.8}}, "states_at_the_fermi_level_per_eV_per_atom": 0.32, "mean_states_per_eV_per_atom_in_ranges_from_the_fermi_level": {"−1.5 to 0 eV": 0.57, "−0.3 to 0 eV": 0.31, "0 to 0.3 eV": 0.32, "0 to 1.5 eV": 0.27}, "shares_at_the_fermi_level_percent": {"Cu 3d": 28, "Ni 3d": 13, "Si 3p": 10, "the rest": 50}, "states_at_the_fermi_level_per_eV_per_atom_of_its_element": {"Ni 3d": 0.64, "Cu 3d": 0.1, "Si 3p": 0.49}}, "structure": {"cell": {"a": 8.279, "b": 4.996, "c": 8.8}, "sites": [["Ni", "2a", 0, 0, 0], ["Cu", "2b", 0.5, 0, 0.1736], ["Cu", "2b", 0.5, 0, 0.6722], ["Cu", "4c", 0.2481, 0, 0.3383], ["Cu", "4c", 0.2529, 0, 0.8379], ["Cu", "4d", 0, 0.2499, 0.7518], ["Cu", "4e", 0.5, 0.2487, 0.4236], ["Cu", "8f", 0.248, 0.2496, 0.0872], ["Si", "2a", 0, 0, 0.5022]], "relaxed_in": "r²SCAN", "starting_structure": "a calculated one from the Alexandria database"}, "ground_state": {"method": "r²SCAN", "program": "our DFT code", "energy_above_hull_meV_per_atom": 31, "magnetic_order": "none"}, "notes_on_the_results": {"notes": ["Within 1.5 eV of the Fermi level the density of states, per eV and atom and averaged over about 0.1 eV, is highest (1.15) at the lower end of that range. Within 1.5 eV of the Fermi level it is lowest (0.23) at +1.40 eV.", "The rest of the states lies in shells that aren't named, such as most elements' outer s, or in no orbital, as between the atoms. At the Fermi level it is so large that the named shells are a poor description. Most metals' empty p shells aren't projected on, so their neighbours' counts and shares take in part of that weight."]}, "run_times": {"this_property": ["Our DFT code, r²SCAN single point with density of states (16 atoms, 320 k-points, 1,800-point k-mesh for the density of states): 2.8 min on 16 vCPUs (Intel Xeon)."]}}